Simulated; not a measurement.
{"formula": "Rb2MoO3(SeO3)", "space_group": "Pnma", "property": "spin–orbit splittings at the band edges", "method": {"name": "r²SCAN with spin–orbit coupling", "program": "dft", "known_error": "In our tests on 11 semiconductors with no atom heavier than tellurium, r²SCAN's split-off energies were typically 5% under the measured ones (in Carrier and Wei, arXiv:cond-mat/0403409), while its gaps are usually too narrow, and its spin splittings have had only one test against measurement (Sakano et al., arXiv:1205.3005)."}, "notes": ["The bands, and so the gap, were made self-consistent with spin–orbit coupling, with no atom moved.", "The crystal has an inversion, which with time reversal keeps every level twofold, so no band's spins are split.", "Coordinates of k are in the reciprocal axes of the conventional cell.", "The remaining notes are on the crystal's structure and ground state.", "In a wide-gap oxide of Ti, V, Nb, Ta, Mo or W, the gap in r²SCAN is typically 0 to 15% below the measured edge of absorption, by our tests."], "structure": {"cell": {"a": 7.811, "b": 6.204, "c": 14.424}, "sites": [["Rb", "4c", 0.1266, 0.25, 0.0328], ["Rb", "4c", 0.1578, 0.25, 0.2993], ["Mo", "4c", 0.1013, 0.25, 0.7691], ["Se", "4c", 0.0826, 0.25, 0.5623], ["O", "4c", 0.2578, 0.25, 0.4981], ["O", "4c", 0.329, 0.25, 0.7778], ["O", "8d", 0.0469, 0.0253, 0.8349], ["O", "8d", 0.1111, 0.0481, 0.6438]], "relaxed_in": "r²SCAN", "starting_structure": "a measured one from the Crystallography Open Database"}, "values": {"r²SCAN_gap_without_the_coupling_eV": 3.46, "r²SCAN_gap_with_the_coupling_eV": 3.44, "valence_top_at": "near k = (0.38, 0.4, 0)", "conduction_bottom_at": "Γ", "valence_spin_splitting_meV": 0, "valence_spin_splitting_coefficient_α_eV_Å": 0, "conduction_spin_splitting_meV": 0, "conduction_spin_splitting_coefficient_α_eV_Å": 0}, "ground_state": {"method": "r²SCAN", "program": "dft", "energy_above_hull_meV_per_atom": 0, "magnetic_order": "none"}, "notes_on_the_results": {"notes": ["Without the coupling, neither edge is a threefold level that lies clear of the other bands, so no split-off energy is given."]}, "run_times": {"this_property": ["r²SCAN+SOC single point with band energies (40 atoms, 18 k-points, with a search for the band edges over many further k-points): 41 s on 16 vCPUs (AMD EPYC)."]}}